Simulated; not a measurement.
{"subject": "Segregation of Si in place of Sc to the Σ5 (310)[001] symmetric tilt boundary of Al3Sc (L12)", "series": ["Guests in place of Sc at the Σ5 (310)[001] symmetric tilt boundary of Al3Sc (L12), in which the guest changes", "Si in place of Sc at the grain boundaries of Al3Sc (L12), in which the boundary changes"], "method": "Plane-wave PAW r²SCAN, at a cutoff of 330 eV, with no spin–orbit coupling, zero-point energy or entropy. The periodic cell has 176 sites and one guest for every 1.06 nm² of the boundary, 8.2 Å from its images. Its size is fixed, and its second boundary, whose atoms are held, is 14.6 Å away. The learned potential PET-MAD proposed forms at the boundary from 42 starts. r²SCAN relaxed 6 of those forms, mostly the likeliest to be lowest. The perfect crystal, in a cell of 108 sites, was searched likewise. Throughout, the perfect crystal included, the guest replaces one Sc atom. It may prefer another sort of site, which isn't compared here. A guest beside a vacancy wasn't tried, and a large one may lie lower there. Relaxations ran to 0.015 eV/Å, looser than the program's default, on 4 k-points with a Gaussian smearing of 0.25 eV. Each energy is a single point on 19 k-points, at a smearing of 0.15 eV, with a search for lower electronic states, extrapolated to no smearing. In those the program solves a few k-points and interpolates to the rest, which isn't its default, and the search's trials take a coarser mesh. The other cells' meshes are about as dense. The other methods are such single points on r²SCAN's lowest structures, scaled to their own volume of Al3Sc: PBEsol (300 eV, lengths × 0.9961) and RPBE (300 eV, lengths × 1.0128). Neighbours are an element's atoms up to 1.25 times as far as its nearest. A Bader charge is left out where the program warned that the basins are ill-defined. A segregation energy is a form's energy less that of the guest's lowest form in the perfect crystal, so a negative one means that the boundary binds it. Whether the guest would dissolve or precipitate isn't tested.", "known_errors": "In our tests on 6 cases in conducting compounds, twice the area moved the lowest segregation energy by 0.03 eV on average (3% of the mean size, and at most 0.05 eV), and the change in the work of separation by 0.02 eV on average (2% of the mean size, and at most 0.03 eV). Harder searches on other potentials found a form over 0.05 eV lower, in the bulk or at the boundary, in 1 of 20 random cases, and on the faces in 1 of 20. The wider cells were of NiAl, RuAl and TiN, the searches were in those, ZrN and TaN, and neither had a silicide or an antisite.", "lab_check": "Too few measurements could be compared to pass or fail our segregation energies in conducting compounds. Against the only one, a loosely measured free energy in NiAl, r²SCAN bound the guest too strongly, by 438% of the measured size.", "clean_boundary": {"method": "r²SCAN", "crystal": "L12", "sigma": 5, "disorientation_deg": 36.87, "energy_J_m2": 0.948, "excess_volume_A": 0.36, "work_of_separation_J_m2": 2.34, "roomiest_hole_radius_A": 2.33, "roomiest_hole_radius_in_the_bulk_A": 2.04, "repeat_in_coincidence_cells": 1, "found_by": "A search of 14,203 trials on interatomic potentials, ranked by the learned PET-MAD, varied the grains' slide, the boundary's number of atoms and its repeat, at the crystal's composition. r²SCAN relaxed the lowest candidates, and this is the lowest of those that ended soundly, or the simplest that ties with it."}, "in_the_perfect_crystal": [{"form": "in place of Sc", "r²SCAN": {"site_without_the_guest": {"neighbours": "12 Al at a mean 2.89 Å", "Voronoi_volume_A3": 17.1}, "guest_to_neighbours_A": {"Al": [2.81, 2.81, 2.82, 2.82, 2.82, 2.82, 2.82, 2.83, 2.83, 2.83, 2.83, 2.83]}, "guest_Voronoi_volume_A3": 15.9, "largest_move_of_the_host_A": 0.07, "guest_Bader_charge_e": -1.08}}], "at_the_boundary": [{"form": "in place of Sc, 1.3 Å from the plane", "such_places_per_nm2": 1.89, "r²SCAN": {"site_without_the_guest": {"neighbours": "12 Al at a mean 3.08 Å and 4 Sc at a mean 3.75 Å", "Voronoi_volume_A3": 20.9}, "guest_off_that_site_A": 0.9, "guest_to_neighbours_A": {"Al": [2.65, 2.65, 2.71, 2.71, 2.76, 2.77, 2.83, 2.85], "Sc": [2.68, 2.92]}, "guest_Voronoi_volume_A3": 16.3, "largest_move_of_the_host_A": 0.91, "guest_Bader_charge_e": -1.96, "segregation_energy_eV": -1.41}}, {"form": "in place of Sc, 2.4 Å from the plane", "such_places_per_nm2": 1.89, "r²SCAN": {"site_without_the_guest": {"neighbours": "11 Al at a mean 2.95 Å and 6 Sc at a mean 4.00 Å", "Voronoi_volume_A3": 19.0}, "guest_off_that_site_A": 1.07, "guest_to_neighbours_A": {"Al": [2.49, 2.49, 2.51, 2.73, 2.73, 3.05, 3.06], "Sc": [2.74, 3.1]}, "guest_Voronoi_volume_A3": 17.0, "largest_move_of_the_host_A": 0.22, "segregation_energy_eV": -1.15}}, {"form": "in place of Sc, 1.9 Å from the plane", "such_places_per_nm2": 1.89, "r²SCAN": {"site_without_the_guest": {"neighbours": "10 Al at a mean 2.88 Å and 6 Sc at a mean 3.87 Å", "Voronoi_volume_A3": 18.3}, "guest_off_that_site_A": 0.5, "guest_to_neighbours_A": {"Al": [2.56, 2.64, 2.73, 2.73, 2.83, 2.83, 3.03, 3.17, 3.18, 3.19], "Sc": [3.01, 3.01]}, "guest_Voronoi_volume_A3": 17.0, "largest_move_of_the_host_A": 0.16, "guest_Bader_charge_e": -1.59, "segregation_energy_eV": -0.93}}, {"form": "in place of Sc, on the plane (the roomiest site)", "such_places_per_nm2": 1.89, "r²SCAN": {"site_without_the_guest": {"neighbours": "12 Al at a mean 3.08 Å and 5 Sc at a mean 3.83 Å", "Voronoi_volume_A3": 20.9}, "guest_off_that_site_A": 0.91, "guest_to_neighbours_A": {"Al": [2.73, 2.77, 2.77, 2.89, 2.91, 2.92, 3.17, 3.18], "Sc": [2.81, 2.81]}, "guest_Voronoi_volume_A3": 19.3, "largest_move_of_the_host_A": 0.29, "segregation_energy_eV": -0.71}}, {"form": "in place of Sc, 3.1 Å from the plane", "such_places_per_nm2": 1.89, "r²SCAN": {"site_without_the_guest": {"neighbours": "11 Al at a mean 2.87 Å and 6 Sc at a mean 3.97 Å", "Voronoi_volume_A3": 17.4}, "guest_off_that_site_A": 0.93, "guest_to_neighbours_A": {"Al": [2.51, 2.51, 2.58, 2.71, 2.72, 3.06, 3.06], "Sc": [2.72, 3.28]}, "guest_Voronoi_volume_A3": 16.9, "largest_move_of_the_host_A": 0.14, "guest_Bader_charge_e": -2.18, "segregation_energy_eV": -0.7}}, {"form": "in place of Sc, 3.2 Å from the plane (the tightest site)", "such_places_per_nm2": 1.89, "r²SCAN": {"site_without_the_guest": {"neighbours": "12 Al at a mean 2.91 Å", "Voronoi_volume_A3": 17.4}, "guest_off_that_site_A": 0.54, "guest_to_neighbours_A": {"Al": [2.57, 2.6, 2.62, 2.62, 2.8, 2.87, 2.91, 2.94, 3.18, 3.18], "Sc": [3.53, 4.14, 4.17, 4.27]}, "guest_Voronoi_volume_A3": 16.5, "largest_move_of_the_host_A": 0.1, "guest_Bader_charge_e": -1.81, "segregation_energy_eV": -0.29}}], "lowest_form": {"segregation_energy_eV": {"r²SCAN": -1.41, "PBEsol": -1.33, "RPBE": -1.24}, "agreement": "The methods agree on the sign. In r²SCAN, PBEsol and RPBE the boundary binds the guest. They span 0.17 eV, or 12% of the largest."}, "cohesion": {"method": "The cell is parted at the weakest cut that was found for the clean boundary (others may be as weak) by 13 Å of vacuum, with a dipole correction, and relaxed. The change in the work of separation is the guest's energy on the faces less that in its lowest form at the boundary (Rice and Wang's measure), so a positive one strengthens it and a negative one embrittles it. This is ideal brittle parting, with no plasticity, and it matters only as far as the guest gathers there. r²SCAN relaxed 3 of the potential's forms on the faces.", "lab_check": "Too few measurements could be compared to pass or fail our changes to cohesion in conducting compounds. r²SCAN had the right sign for 0 of 2 guests that mechanical tests find to strengthen NiAl's boundaries, or for 2 of 2 with the guest left where the cut finds it. No other compound was checked.", "with_the_guest_in_its_lowest_form_on_or_just_under_either_face": {"form": "0.8 Å beneath the outermost plane of a face that ends in Al, though open to the vacuum, with one Sc site left empty on the other face", "r²SCAN": {"site_without_the_guest": {"neighbours": "8 Al at a mean 2.99 Å"}, "guest_to_neighbours_A": {"Al": [2.67, 2.68, 2.69, 2.7], "Sc": [2.79, 2.8]}, "largest_move_of_the_host_A": 0.19, "guest_Bader_charge_e": -1.69, "change_in_work_function_eV": 0.23, "segregation_energy_eV": -2.45}, "change_in_work_of_separation_eV_per_guest": {"r²SCAN": -1.04, "PBEsol": -0.83, "RPBE": -0.89}, "at_this_coverage": {"r²SCAN": {"J_m2": -0.16, "percent_of_the_clean_work": -6.7}}, "agreement": "The methods agree on the sign. In r²SCAN, PBEsol and RPBE it lowers the work of separation of the boundary. They span 0.21 eV, or 20% of the largest."}, "with_the_guest_left_where_that_cut_finds_it": "the same form"}, "structure": {"about": "The lowest form at the boundary, relaxed in r²SCAN, in Å, from the guest outwards. The boundary is normal to z.", "cell": [[8.173, 0.0, 0.0], [4.087, 12.923, 0.0], [0.0, 0.0, 29.149]], "atoms": "Si 0.00 0.00 0.00; Al 1.39 1.30 1.84; Al -1.39 1.30 1.84; Sc 0.00 1.03 -2.48; Al -2.03 1.70 -0.61; Al 2.03 1.70 -0.61; Al -2.08 -0.87 -1.60; Al 2.08 -0.87 -1.60; Al -1.94 -1.80 1.01; Al 1.95 -1.81 1.01; Sc 0.00 -2.80 -0.82; Al 0.00 3.58 -1.00; Al 0.00 -2.71 2.58; Al 0.00 -1.59 -3.55; Al -2.18 -0.67 3.37; Al 2.19 -0.67 3.37; Sc 4.09 0.23 0.98; Al 0.00 1.14 4.08; Al 0.00 3.68 2.66; Al -2.00 4.01 0.86; Al 2.00 4.01 0.86; Al -2.04 2.98 -3.02; Al 2.04 2.98 -3.01; Al -2.06 0.36 -4.28; Al 2.06 0.36 -4.28; Sc 4.09 1.03 -2.40; Al -2.05 -3.47 -2.86; Al 2.05 -3.47 -2.86; Sc -4.08 -2.86 -0.73; Al -2.03 -4.92 -0.55; Al 2.03 -4.92 -0.55; Al -2.09 -4.57 1.96; Al 2.10 -4.57 1.96; Al 0.00 -1.40 5.23; Al -4.08 -2.62 2.49; Al 0.00 2.34 -4.94; Al 4.09 3.52 -0.93; Al -4.08 -1.59 -3.52; Al 4.09 1.22 3.86; Al -2.04 3.06 4.53; Al 2.05 3.06 4.53; Al 0.00 -5.48 -2.21; Sc -2.05 -3.32 4.57; Sc 2.05 -3.32 4.57; Al -2.04 5.48 -1.56; Al 2.04 5.48 -1.56; Al 4.09 3.66 2.62; Sc 0.00 4.91 -3.59; Sc 0.00 -0.27 -6.17; Sc 0.00 6.19 0.57; Al -2.04 -2.21 -5.51; Al 2.05 -2.21 -5.51; Sc -2.05 0.52 5.96; Sc 2.05 0.52 5.96; Sc 0.00 -4.15 -4.83; Al 0.00 -5.28 3.73; Al -4.08 -1.39 5.26; Al 4.09 2.33 -4.93; Sc -2.04 5.67 3.26; Sc 2.04 5.67 3.26; Al 0.00 2.48 6.54; Al -4.08 -5.47 -2.21; Al 0.00 5.04 5.19; Al -2.04 4.28 -5.54; Al 2.05 4.28 -5.54; Sc 4.09 4.89 -3.57; Al -2.04 1.68 -6.84; Al 2.05 1.68 -6.84; Sc 4.09 6.12 0.59; Sc -4.08 -0.27 -6.18; Sc -4.08 -4.15 -4.83; Al 0.00 -4.00 6.49; Al -2.04 -6.07 -4.16; Al 2.04 -6.07 -4.17; Al -4.08 -5.29 3.78; Al -2.03 -2.06 7.18; Al 2.04 -2.06 7.18; Al 0.00 -0.12 7.85; Al 0.00 -2.84 -7.44; Al 4.09 2.47 6.50; Al 4.09 5.04 5.18; Sc 0.00 3.64 -7.48; Al -2.04 -0.91 -8.12; Al 2.05 -0.91 -8.12; Al -2.04 -4.77 -6.78; Al 2.05 -4.77 -6.78; Al -2.03 -5.93 5.81; Al 2.04 -5.93 5.81; Sc -2.04 4.41 7.13; Sc 2.05 4.41 7.13; Al -4.08 -3.99 6.49; Al 0.00 6.21 -6.15; Al 0.00 1.03 -8.77; Al -4.08 -0.12 7.85; Al -2.05 1.84 8.48; Al 2.05 1.84 8.48; Al -4.08 -2.84 -7.44; Sc 4.09 3.63 -7.48; Al 0.00 -2.70 9.09; Al 4.09 6.21 -6.14; Al 4.09 1.03 -8.78; Al 0.00 3.77 9.08; Sc -2.04 -4.64 8.45; Sc 2.05 -4.64 8.45; Sc -2.04 -0.76 9.77; Sc 2.05 -0.76 9.77; Al 0.00 6.35 7.77; Al -2.04 5.58 -8.11; Al 2.05 5.58 -8.11; Al -2.04 3.00 -9.41; Al 2.05 3.00 -9.41; Sc 0.00 -1.56 -10.04; Al -2.04 -3.49 -9.40; Al 2.05 -3.49 -9.40; Sc 0.00 -5.40 -8.71; Al -4.08 -2.70 9.10; Al 0.00 1.18 10.42; Al 4.09 3.76 9.08; Al 4.09 6.35 7.76; Sc -4.08 -1.56 -10.04; Al -2.04 0.40 -10.82; Al 2.05 0.40 -10.82; Sc -4.08 -5.40 -8.72; Al 0.00 4.94 -10.00; Al 4.09 1.18 10.43; Al -2.04 5.70 9.70; Al 2.05 5.70 9.70; Sc 0.00 2.36 -11.30; Sc -2.04 3.14 11.02; Sc 2.05 3.14 11.02; Al 0.00 -5.27 10.38; Al -2.04 -3.34 11.08; Al 2.05 -3.34 11.08; Al 0.00 -1.45 11.71; Al 4.09 4.94 -10.00; Al 0.00 -4.19 -11.38; Sc 4.09 2.36 -11.30; Al -4.08 -5.27 10.38; Al -2.04 -2.23 -12.04; Al 2.05 -2.23 -12.04; Al -2.04 -5.99 -10.75; Al 2.05 -5.99 -10.75; Al -4.08 -1.45 11.71; Al -2.04 0.58 12.36; Al 2.05 0.58 12.36; Al 0.00 -0.23 -12.59; Al 0.00 5.05 11.64; Al -4.08 -4.19 -11.38; Al -2.04 4.30 -12.01; Al 2.05 4.30 -12.01; Al 0.00 2.50 12.99; Al -4.08 -0.23 -12.59; Al 4.09 5.05 11.64; Al 0.00 -4.04 13.10; Sc -2.04 -5.94 12.25; Sc 2.05 -5.94 12.25; Al 4.09 2.50 12.99; Al 0.00 6.20 -12.38; Al 0.00 -2.79 -13.63; Sc -2.04 -2.00 13.70; Sc 2.05 -2.01 13.70; Al 0.00 -0.02 14.02; Sc -2.04 1.79 -14.02; Sc 2.05 1.79 -14.02; Al -4.08 -4.04 13.10; Al 0.00 3.83 -13.79; Al 4.09 6.20 -12.38; Al -4.08 -2.79 -13.63; Al -2.04 4.47 13.66; Al 2.05 4.47 13.66; Al -4.08 -0.02 14.02; Sc -2.04 -4.92 -13.67; Sc 2.05 -4.92 -13.67; Al 4.09 3.83 -13.79; Al 0.00 6.27 14.12; Al 4.09 6.27 14.12"}, "run_times": ["relaxations with the learned potential PET-MAD, which propose the guest's sites, 3 runs (108 to 176 atoms): 119 to 622 s each on 16 vCPUs (AMD EPYC).", "r²SCAN relaxation, 15 runs (108 to 176 atoms): 29 to 587 s each on 8 vCPUs (AMD EPYC, Intel Xeon).", "r²SCAN single point, with a search for lower electronic states, in the DFT code, 2 runs (108 atoms): 216 to 232 s each on 8 vCPUs (AMD EPYC).", "PBEsol stresses of the perfect crystal, for its lattice, in the DFT code (4 atoms): 5 s on 16 vCPUs (AMD EPYC).", "PBEsol single point, with a search for lower electronic states, in the DFT code, 2 runs (108 atoms): 80 to 84 s each on 8 vCPUs (AMD EPYC).", "RPBE stresses of the perfect crystal, for its lattice, in the DFT code (4 atoms): 5 s on 16 vCPUs (AMD EPYC).", "RPBE single point, with a search for lower electronic states, in the DFT code, 2 runs (108 atoms): 70 to 97 s each on 8 vCPUs (AMD EPYC).", "r²SCAN single point, with a search for lower electronic states, in the DFT code, 3 runs (176 atoms): 31 to 44 s each on one H200.", "r²SCAN single point, with a search for lower electronic states, in the DFT code, 6 runs (176 atoms): 582 to 715 s each on 16 vCPUs (AMD EPYC, Intel Xeon).", "PBEsol single point, with a search for lower electronic states, in the DFT code (176 atoms): 329 s on 16 vCPUs (AMD EPYC).", "PBEsol single point, with a search for lower electronic states, in the DFT code (176 atoms): 21 s on one H100.", "RPBE single point, with a search for lower electronic states, in the DFT code (176 atoms): 364 s on 16 vCPUs (Intel Xeon).", "RPBE single point, with a search for lower electronic states, in the DFT code (176 atoms): 24 s on one H100.", "PBEsol single point, with a search for lower electronic states, in the DFT code, 2 runs (176 atoms): 23 s each on one H200.", "RPBE single point, with a search for lower electronic states, in the DFT code, 2 runs (176 atoms): 24 to 27 s each on one H200."]}